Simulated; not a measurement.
{"formula": "La3CoGaS7", "space_group": "P6_3", "property": "electric field gradients and quadrupole couplings", "method": {"name": "r²SCAN", "program": "dft", "known_error": "In our tests on 74 crystals, none a known magnet or with a U, 83 quadrupole couplings lay typically 10% from the measured ones, but small ones can be far off, and in four salts with nearly degenerate d orbitals Fe's Mössbauer splittings were mostly 1.6 to 3 times too large."}, "notes": ["The gradients are for atoms at rest. Vzz is the tensor's principal value of largest size. A coupling is the size of eQVzz/h, for the isotope's tabulated quadrupole moment Q (Stone, IAEA, INDC(NDS)-0833, 2021). A site's number counts its element's sites in the structure's order.", "The remaining notes are on the crystal's structure and ground state.", "r²SCAN can choose the wrong magnetic order, or give one to a crystal that really has none."], "caution": "Some of these results are doubtful; see the notes after them.", "values": {"sites": {"La": {"Vzz_1e21_V_per_m2": -10.4, "asymmetry": 0.87, "isotope": "139La", "quadrupole_coupling_size_MHz": 51.6, "highest_NQR_line_MHz": 10.2}, "Co": {"Vzz_1e21_V_per_m2": -9.33, "asymmetry": 0.45, "isotope": "59Co", "quadrupole_coupling_size_MHz": 94.7, "highest_NQR_line_MHz": 19.9}, "Ga": {"Vzz_1e21_V_per_m2": -0.69, "asymmetry": 0.16, "Vzz_axis": "along c (towards a neighbouring S)", "isotope": "69Ga", "quadrupole_coupling_size_MHz": 2.84, "highest_NQR_line_MHz": 1.43}, "S1": {"Vzz_1e21_V_per_m2": 7.92, "asymmetry": 0.0, "isotope": "33S", "quadrupole_coupling_size_MHz": 13.3, "highest_NQR_line_MHz": 6.65}, "S2": {"Vzz_1e21_V_per_m2": -4.8, "asymmetry": 0.03, "isotope": "33S", "quadrupole_coupling_size_MHz": 8.05, "highest_NQR_line_MHz": 4.02}, "S3": {"Vzz_1e21_V_per_m2": 7.47, "asymmetry": 0.11, "isotope": "33S", "quadrupole_coupling_size_MHz": 12.5, "highest_NQR_line_MHz": 6.28}}}, "structure": {"cell": {"a": 10.148, "c": 6.141}, "sites": [["La", "6c", 0.1465, 0.3743, 0], ["Co", "2a", 0, 0, 0.3003], ["Ga", "2b", "1/3", "2/3", 0.4214], ["S", "2b", "1/3", "2/3", 0.7859], ["S", "6c", 0.0906, 0.2264, 0.5636], ["S", "6c", 0.0969, 0.5761, 0.2762]], "relaxed_in": "r²SCAN", "starting_structure": "a measured one from the Crystallography Open Database"}, "ground_state": {"method": "r²SCAN", "program": "dft", "energy_above_hull_meV_per_atom": 4, "magnetic_order": "antiferromagnetic", "kind_of_order_is_decided_in_this_method": false}, "notes_on_the_results": {"notes": ["By Löwdin's projections, Ga's p orbital along the axis of Vzz holds 0.59 electrons, and the two across it 0.58 each on average. These counts move charge from anions to cations, so they compare only between sites with like neighbours, and to about 0.03 electron. In our tests an imbalance of under 0.2 electron followed the gradient poorly.", "The gradients are those of the magnetic state, whose order, uneven filling of the orbitals or slight distortion can give a site a gradient or an asymmetry that the structure's symmetry forbids. Where it makes a site's atoms differ, the largest is given. Vzz runs from −4.80 to −3.44 at S2. An NQR line leaves out the hyperfine field of that order, which would split it.", "Where the asymmetry is near 1, Vzz's sign and axis say little.", "The remaining notes are on the crystal's structure and ground state.", "In its magnetic order, a distortion shifts atoms by up to 0.02 Å, which is averaged out in the structure that is given.", "Without a U, the gap in r²SCAN of a compound with moments on an open d shell can be several times too narrow."]}, "run_times": {"this_property": ["r²SCAN single point with electric field gradients, with its SCF unconverged (48 atoms, 48 k-points, spin-polarised): 30 min on 16 vCPUs (AMD EPYC).", "r²SCAN single point with electric field gradients (48 atoms, 48 k-points, spin-polarised): 17 min on 16 vCPUs (AMD EPYC).", "r²SCAN single point, with its SCF unconverged (48 atoms, 48 k-points, spin-polarised): 31 min on 16 vCPUs (AMD EPYC).", "r²SCAN single point (48 atoms, 48 k-points, spin-polarised): 30 min on 32 vCPUs (Intel Xeon).", "Together these used 37 vCPU-hours."]}}